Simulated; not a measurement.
{"formula": "BiOF", "space_group": "P4/nmm", "property": "quasiparticle band gap", "method": {"name": "G₀W₀ from r²SCAN, without phonons or spin–orbit coupling, but for the values that name the coupling", "program": "dft", "known_error": "In our tests on nine simple compounds of Tl, Pb or Bi, G₀W₀ from r²SCAN was 0.3 eV too wide on average with spin–orbit coupling."}, "notes": ["For the gap with spin–orbit coupling, each band edge is moved as the coupling moves it in r²SCAN.", "Excitons absorb light below this gap: by some tens of meV in a covalent semiconductor, by up to several tenths of an eV in an oxide, and by 1 to 4 eV where molecular ions or separate groups, such as NO₂⁻ or VO₄³⁻, hold them.", "The DFT code gives the quasiparticle levels, and our own scripts extrapolate them in plane waves and k-points and interpolate them onto a denser mesh of k-points.", "Coordinates of k are in the reciprocal axes of the conventional cell."], "values": {"band_gap_eV": 4.98, "gap_type": "direct, or nearly so", "valence_top_at": "Z", "conduction_bottom_at": "Z", "least_direct_gap_eV": 4.98, "numerical_error_eV": 0.09, "quasiparticle_weight_at_valence_top": 0.77, "quasiparticle_weight_at_conduction_bottom": 0.84, "gap_between_the_same_states_in_r²SCAN_eV": 3.77, "gap_between_the_same_states_with_bare_exchange_eV": 11.8, "band_gap_with_spin_orbit_eV": 4.51, "gap_type_with_spin_orbit": "direct", "least_direct_gap_with_spin_orbit_eV": 4.51}, "measured": ["Measured: band gap 3.4 eV.", "Measured: band gap 3.93 eV (powder, diffuse reflectance).", "Measured: band gap 3.6 eV (approximate value).", "Measured: band gap 3.64 eV.", "Measured: band gap 3.6 eV (matlockite (PbFCl) type).", "Measured: optical gap 3.67 eV (from a Tauc plot for an indirect gap, at an unstated temperature, by diffuse reflectance, on a powder)."], "structure": {"origin_choice": 2, "cell": {"a": 3.741, "c": 6.217}, "sites": [["Bi", "2c", 0.25, 0.25, 0.2077], ["O", "2a", 0.75, 0.25, 0], ["F", "2c", 0.25, 0.25, 0.6531]], "relaxed_in": "r²SCAN", "starting_structure": "a measured one from the Crystallography Open Database"}, "ground_state": {"method": "r²SCAN", "program": "dft", "energy_above_hull_meV_per_atom": 0, "band_gap_eV": 3.77, "band_gap_with_spin_orbit_eV": 3.3, "magnetic_order": "none"}, "notes_on_the_results": {"notes": ["Other k-points, in another valley or along a flat band, lie so near an edge in energy that whether the gap is direct is too close to tell. Taken at face value, the valence band is 0.01 eV lower at a point near k = (0.17, 0, 0.5) than at Z.", "On 64 k-points, with the screening and the empty bands cut off at 100 eV, G₀W₀'s gap is an unconverged 4.50 eV. Extrapolating the mesh, from 32 and 64 points, changes that by −0.01 eV. Extrapolating the basis, by runs with harder PAW files and cutoffs of up to 400 eV on a coarser mesh, and by a remainder that is fitted to higher cutoffs in small cells, changes it by +0.49 eV. The numerical error is about ±0.09 eV, mostly from the basis."]}, "run_times": {"this_property": ["G₀W₀@r²SCAN quasiparticle energies with their ground state, 5 runs (6 atoms): from 6 s (8 k-points, 226 bands, 100 eV screening cutoff) to 24 s (8 k-points, 864 bands, 260 eV screening cutoff) on 4 vCPUs (AMD EPYC), summing to 70 s.", "G₀W₀@r²SCAN quasiparticle energies with their ground state (6 atoms, 8 k-points, 1,616 bands, 400 eV screening cutoff): 17 s on 16 vCPUs (AMD EPYC).", "r²SCAN single point with band energies (6 atoms, 100 k-points, bands at 9 k-points): 6 s on 4 vCPUs (AMD EPYC).", "r²SCAN+SOC single point with band energies (6 atoms, 100 k-points, with a search for the band edges over many further k-points): 5 s on 16 vCPUs (AMD EPYC).", "Together these used 11 vCPU-minutes."]}}